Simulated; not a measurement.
{"formula": "Mg17Al11Ge", "space_group": "Cm", "property": "relaxed structure and formation energy", "method": {"name": "r²SCAN", "program": "dft", "known_error": "On alloys and other crystals with few anions or none in our tests, it missed measured formation enthalpies by 0.05 eV per atom and volumes by 1.5% on average. Its competing phases and elements may have used any of our builds. Put on one zero, their energies agreed within 0.13 meV per atom in nine of ten, but about one magnetic run in fifty ended in another state."}, "notes": ["A learned potential took the relaxation's first steps, and DFT finished it. No distortion of lower symmetry was looked for, except any that an order of spins or orbitals brings, so the crystal may be unstable against one.", "The hull is built from a list of measured and predicted phases of these elements, in the same method. Most of those were relaxed by a learned potential and then loosely by DFT, which in a few left the potential's cell as it was.", "The states at the Fermi level are averaged over about 0.1 eV.", "A label such as Mg1 counts that element's sites, in the structure's order.", "The formation energy is relative to hcp Mg, fcc Al and diamond Ge.", "Our list of phases has no other structure of this formula, so none was compared."], "structure": {"cell": {"a": 10.474, "b": 14.804, "c": 9.037, "beta": 125.38}, "sites": [["Mg", "2a", 0, 0, 0], ["Mg", "2a", 0.0009, 0, 0.6599], ["Mg", "2a", 0.3141, 0, 0.7125], ["Mg", "2a", 0.3431, 0, 0.3463], ["Mg", "2a", 0.6008, 0, 0.2851], ["Mg", "4b", 0.0137, 0.3011, 0.3161], ["Mg", "4b", 0.0368, 0.355, 0.9978], ["Mg", "4b", 0.1961, 0.1983, 0.6826], ["Mg", "4b", 0.3253, 0.3266, 0.9988], ["Mg", "4b", 0.3411, 0.3424, 0.3975], ["Mg", "4b", 0.4441, 0.1579, 0.6036], ["Al", "2a", 0.6315, 0, 0.8215], ["Al", "4b", 0.0905, 0.0926, 0.3651], ["Al", "4b", 0.1812, 0.1833, 0.1849], ["Al", "4b", 0.225, 0.4075, 0.635], ["Al", "4b", 0.2759, 0.0907, 0.0011], ["Al", "4b", 0.4962, 0.317, 0.8134], ["Ge", "2a", 0.8108, 0, 0.182]], "relaxed_in": "r²SCAN", "before_relaxation": {"source": "a calculated one from the Alexandria database", "space_group": "Cm", "cell": {"a": 10.528, "b": 14.904, "c": 9.092, "beta": 125.21}, "sites": [["Mg", "2a", 0, 0, 0], ["Mg", "2a", 0.0006, 0, 0.6599], ["Mg", "2a", 0.3138, 0, 0.7141], ["Mg", "2a", 0.3411, 0, 0.3444], ["Mg", "2a", 0.598, 0, 0.2836], ["Mg", "4b", 0.0133, 0.3006, 0.3161], ["Mg", "4b", 0.0363, 0.3557, 0.9968], ["Mg", "4b", 0.1958, 0.1987, 0.6821], ["Mg", "4b", 0.3246, 0.3262, 0.9978], ["Mg", "4b", 0.3407, 0.3421, 0.3991], ["Mg", "4b", 0.4435, 0.1582, 0.6027], ["Al", "2a", 0.6316, 0, 0.8209], ["Al", "4b", 0.0902, 0.0927, 0.3652], ["Al", "4b", 0.1808, 0.1835, 0.1839], ["Al", "4b", 0.2253, 0.4073, 0.6351], ["Al", "4b", 0.2747, 0.0904, 0.0004], ["Al", "4b", 0.4966, 0.3171, 0.8135], ["Ge", "2a", 0.8108, 0, 0.1818]]}}, "values": {"formation_energy_eV_per_atom": -0.02, "energy_above_hull_meV_per_atom": 33, "cohesive_energy_eV_per_atom": 2.52, "band_gap_eV": 0.0, "states_at_fermi_level_per_eV_per_atom": 0.31, "unenhanced_sommerfeld_coefficient_mJ_per_K2_per_mol_of_atoms": 0.73, "density_g_per_cm3": 2.28, "volume_Å3_per_atom": 19.7, "magnetic_order": "none", "dimensions_of_bonding": 3, "is_polar": true, "nearest_neighbours_Å": {"Al–Ge": 2.66, "Al–Al": 2.67, "Mg–Ge": 2.84, "Mg–Al": 2.87, "Mg–Mg": 3.02}, "neighbours": {"Mg1": "4 Mg (1 at 3.08, 1 at 3.11 and 2 at 3.15 Å), 11 Al (4 at 3.17, 6 at 3.18 and 1 at 3.21 Å) and 1 Ge at 3.23 Å", "Mg2": "7 Mg (4 at 3.03 to 3.08 and 3 at 3.51 to 3.55 Å), 6 Al (2 at 3.05, 2 at 3.06 and 2 at 3.09 Å) and 1 Ge at 3.56 Å", "Mg3 and Mg11": "5 Al at 2.87 to 3.17 Å and 8 Mg at 3.02 to 3.50 Å", "Mg4": "7 Mg (4 at 3.02 to 3.11 and 3 at 3.49 to 3.54 Å) and 6 Al (2 at 3.07 and 4 at 3.08 Å)", "Mg5": "1 Ge at 2.84 Å, 4 Al (2 at 2.97 and 2 at 3.14 Å) and 8 Mg (7 at 3.05 to 3.14 and 1 at 3.55 Å)", "Mg6 and Mg8": "5 Al at 2.87 to 3.17 Å and 8 Mg (7 at 3.02 to 3.14 and 1 at 3.51 to 3.54 Å)", "Mg7": "4 Al (1 at 2.87, 2 at 2.94 and 1 at 3.16 Å), 8 Mg at 3.05 to 3.49 Å and 1 Ge at 3.18 Å", "Mg9": "7 Mg at 3.02 to 3.52 Å, 5 Al (1 at 3.06 and 4 at 3.08 Å) and 1 Ge at 3.11 Å", "Mg10": "4 Al at 2.88 to 3.17 Å, 1 Ge at 2.94 Å and 8 Mg at 3.04 to 3.52 Å", "Al1": "1 Ge at 2.66 Å, 2 Al at 2.75 Å and 8 Mg at 2.87 to 3.21 Å", "Al2": "2 Al at 2.67 and 2.74 Å, 1 Ge at 2.75 Å and 8 Mg at 2.87 to 3.17 Å", "Al3, Al4, Al5 and Al6": "3 Al at 2.67 to 2.75 Å and 8 Mg at 2.87 to 3.18 Å", "Ge": "3 Al (1 at 2.66 and 2 at 2.75 Å) and 8 Mg at 2.84 to 3.23 Å [1 more Mg at 3.56 Å]"}, "lowest_mixture_of_other_formulas": [{"formula": "Mg3Al2", "space_group": "P4_132", "share_of_atoms": 0.819, "formation_energy_eV_per_atom": -0.018, "structure_is_from": "OQMD"}, {"formula": "Mg2Ge", "space_group": "Fm-3m", "share_of_atoms": 0.103, "formation_energy_eV_per_atom": -0.351, "structure_is_from": "the Materials Project"}, {"formula": "MgAl2", "space_group": "P6_3/mmc", "share_of_atoms": 0.078, "formation_energy_eV_per_atom": -0.012, "structure_is_from": "the Materials Project"}], "energy_above_that_mixture_meV_per_atom": 33}, "notes_on_the_results": {"notes": ["No moments survive from a start with parallel spins."]}, "run_times": {"relaxation_and_ground_state": ["The learned potential PET-MAD, first guess at the structure, which DFT may not use (29 atoms): 11 s on 4 vCPUs (AMD EPYC).", "r²SCAN single point, 4 runs (29 atoms): from 20 s (60 k-points, light settings) to 84 s (180 k-points) on 16 vCPUs (Intel Xeon), summing to 3.2 min.", "r²SCAN relaxation, 2 runs (29 atoms, 4 steps): 37 s (4×4×4 k-mesh) and 90 s (180 k-points) on 16 vCPUs (Intel Xeon).", "r²SCAN single point with band energies (29 atoms, 90 k-points, bands at 174 k-points): 2.5 min on 16 vCPUs (Intel Xeon).", "Together these used 2.1 vCPU-hours."]}}